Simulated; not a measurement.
{"formula": "Cu2GeS3", "space_group": "Cc", "property": "relaxed structure and ground state", "method": {"name": "r²SCAN+rVV10", "program": "dft", "in_general": "The crystal is relaxed with density functional theory in a plane-wave PAW code, using r²SCAN+rVV10, with spin. That is r²SCAN, a meta-GGA functional, with the nonlocal rVV10 term for dispersion forces. DFT starts from a learned potential's guess (PET-MAD or PET-OMat) where that lies near the starting structure, and from the starting structure too where the guess goes far. A few collinear magnetic orders are tried wherever a moment survives, and the relaxation keeps the starting symmetry unless such an order lowers it. All this is at 0 K, for perfectly ordered crystals, without zero-point energy, spin–orbit coupling or a Hubbard U."}, "structure": {"cell": {"a": 6.396, "b": 11.168, "c": 6.415, "beta": 109.03}, "sites": [["Cu", "4a", 0, 0.0848, 0], ["Cu", "4a", 0.0035, 0.2526, 0.4994], ["Ge", "4a", 0.0198, 0.4125, 0.0189], ["S", "4a", 0.3788, 0.0824, 0.133], ["S", "4a", 0.38, 0.2475, 0.6261], ["S", "4a", 0.3845, 0.4154, 0.1244]], "relaxed_in": "r²SCAN+rVV10", "starting_structure": "a calculated one from the Materials Project", "before_relaxation": {"space_group": "Cc", "cell": {"a": 6.418, "b": 11.203, "c": 6.44, "beta": 109.07}, "sites": [["Cu", "4a", 0, 0.085, 0], ["Cu", "4a", 0.0053, 0.2519, 0.5002], ["Ge", "4a", 0.0206, 0.4126, 0.0192], ["S", "4a", 0.3801, 0.0823, 0.1335], ["S", "4a", 0.3818, 0.2471, 0.6272], ["S", "4a", 0.3846, 0.4156, 0.1247]]}}, "values": {"volume_Å3_per_atom": 18.05, "density_g_per_cm3": 4.54, "formation_energy_eV_per_atom": -0.413, "cohesive_energy_eV_per_atom": 4.01, "band_gap_eV": 0.46, "least_direct_gap_eV": 0.46, "magnetic_order": "none"}, "notes_on_the_results": {"notes": ["Relaxed Cu₂GeS₃: space group Cc, 12 atoms in the primitive cell, 18.05 Å³ per atom, 4.54 g/cm³", "Neighbours: Cu1 has 4 S (2 at 2.27, 1 at 2.28 and 1 at 2.29 Å) [CuS₄ tetrahedron]. Cu2 has 4 S (1 at 2.26, 1 at 2.27 and 2 at 2.28 Å) [CuS₄ tetrahedron]. Ge has 4 S (2 at 2.21, 1 at 2.32 and 1 at 2.34 Å) [GeS₄ tetrahedron, angles 105 to 114°]. S1 has 2 Cu at 2.28 and 2.29 Å and 2 Ge at 2.32 and 2.34 Å. S2 has 1 Ge at 2.21 Å and 3 Cu (1 at 2.26, 1 at 2.27 and 1 at 2.28 Å). S3 has 1 Ge at 2.21 Å and 3 Cu (2 at 2.27 and 1 at 2.28 Å). The shortest Cu–Ge distance is 3.57 Å, Cu–Cu 3.66 Å and Ge–Ge 3.76 Å.", "Formation energy: −0.413 eV per atom, from fcc Cu (space group Fm-3m), Ge (space group Fd-3m) and orthorhombic S₈ (space group Fddd).", "Magnetism: no moments survive from a start with parallel spins.", "Band gap (r²SCAN+rVV10): 0.46 eV, direct, at Γ."]}, "run_times": {"this_calculation": ["r²SCAN+rVV10 single point, 3 runs (12 atoms): from 16 s (192 k-points) to 21 s (36 k-points, spin-polarised) on 4 vCPUs, summing to 57 s.", "r²SCAN+rVV10 relaxation (12 atoms, 100 k-points, 5 steps): 29 s on 4 vCPUs (AMD EPYC 9R14).", "r²SCAN+rVV10 single point with band energies (12 atoms, 5×5×5 k-mesh, bands at 193 k-points): 15 s on 16 vCPUs (AMD EPYC).", "r²SCAN+rVV10 single point with band energies (12 atoms, 5×5×5 k-mesh, bands at 20 k-points): 19 s on 4 vCPUs (Intel Xeon 6975P-C).", "Together these used 11 vCPU-minutes."]}}